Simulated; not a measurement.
{"formula": "Y6GeAs2Te3", "space_group": "C2/m", "property": "electric field gradients and quadrupole couplings", "method": {"name": "r²SCAN+rVV10", "program": "dft", "known_error": "In our tests on 74 crystals, 83 quadrupole couplings of various elements lay typically 10% from the measured ones, and within 25% four times in five, though small ones can be far off."}, "notes": ["The gradients are for atoms at rest. Vzz is the tensor's principal value of largest size. A coupling is the size of eQVzz/h, for the isotope's tabulated quadrupole moment Q (Stone, IAEA, INDC(NDS)-0833, 2021). A site's number counts its element's sites in the structure's order.", "Spin–orbit coupling is left out, which can move the gradients at and beside Te. In our tests it moved some heavy elements' by next to nothing, and Bi's in Bi₂Se₃ by over half."], "caution": "Some of these results are doubtful; see the notes after them.", "structure": {"cell": {"a": 18.572, "b": 4.2, "c": 8.545, "beta": 104.66}, "sites": [["Y", "4i", 0.1584, 0, 0.0985], ["Y", "4i", 0.1733, 0, 0.5667], ["Y", "4i", 0.4944, 0, 0.769], ["Ge", "2a", 0, 0, 0], ["As", "4i", 0.3329, 0, 0.6657], ["Te", "2c", 0, 0, 0.5], ["Te", "4i", 0.3321, 0, 0.167]], "relaxed_in": "r²SCAN+rVV10", "starting_structure": "a guess, made by putting other elements into a known structure and scaling its cell"}, "values": {"sites": {"Y1": {"Vzz_1e21_V_per_m2": -2.18, "asymmetry": 0.17}, "Y2": {"Vzz_1e21_V_per_m2": 0.28, "asymmetry": 0.22}, "Y3": {"Vzz_1e21_V_per_m2": 2.1, "asymmetry": 0.38}, "Ge": {"Vzz_1e21_V_per_m2": 0.86, "asymmetry": 0.49, "isotope": "73Ge", "quadrupole_coupling_size_MHz": 4.05, "highest_NQR_line_MHz": 0.662}, "As": {"Vzz_1e21_V_per_m2": 0.81, "asymmetry": 0.46, "Vzz_axis": "at 57° to its shortest bond (to Y)", "isotope": "75As", "quadrupole_coupling_size_MHz": 6.09, "highest_NQR_line_MHz": 3.15}, "Te1": {"Vzz_1e21_V_per_m2": 2.2, "asymmetry": 0.18}, "Te2": {"Vzz_1e21_V_per_m2": 2.01, "asymmetry": 0.04}}}, "ground_state": {"method": "r²SCAN+rVV10", "program": "dft", "energy_above_hull_meV_per_atom": 4, "magnetic_order": "none"}, "notes_on_the_results": {"notes": ["At As, a coarser mesh of k-points changes the gradient by 6%.", "By Löwdin's projections, As's p orbital along the axis of Vzz holds 1.37 electrons, and the two across it 1.36 each on average. These counts move charge from anions to cations, so they compare only between sites with like neighbours, and to about 0.03 electron. In our tests an imbalance of under 0.2 electron followed the gradient poorly.", "At Y1, Y2, Y3, Ge, Te1 and Te2, a coarser mesh of k-points may change the gradient by up to a quarter, or by 0.04 × 10²¹ V/m² where it is small."]}, "run_times": {"this_property": ["r²SCAN+rVV10 single point with electric field gradients, 2 runs (12 atoms): 35 s (288 k-points) and 58 s (600 k-points) on 16 vCPUs (Intel Xeon).", "r²SCAN+rVV10 single point (12 atoms, 288 k-points): 38 s on 16 vCPUs (Intel Xeon).", "Together these used 35 vCPU-minutes."]}}